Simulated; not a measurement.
{"formula": "TlHgAuS2", "space_group": "P2/c", "property": "refractive index and optical absorption", "method": {"name": "r²SCAN+rVV10 by independent particles, moved to HSE06's gap, without excitons, local fields, phonons or spin–orbit coupling", "program": "dft", "known_error": "In our tests on 54 crystals with direct gaps over 1.2 eV, it missed the refractive index measured below the gap by 3% on average, while Abbe numbers were about a quarter too high, and absorption near the edge was often only half the measured."}, "notes": ["If p, d or f levels of Tl, Hg and Au form a band edge, spin–orbit coupling mixes them, which can brighten a weak or forbidden transition, though not one that parity forbids, and can shrink the spread between polarisations.", "The onsets share the error of HSE06's gap. In our tests on 56 compounds of Tl, Pb or Bi, HSE06 without spin–orbit coupling missed the measured gap by 0.5 eV on average, and was usually too wide.", "Coordinates of k are in the reciprocal axes of the conventional cell.", "The remaining notes are on the crystal's structure and ground state.", "Without spin–orbit coupling, a narrow gap in r²SCAN+rVV10 of a compound of Sb, Te, Hg or Tl can be too wide as well as too narrow.", "With spin–orbit coupling a gap in r²SCAN+rVV10 is usually too narrow, so it needn't be nearer the real one than the gap without."], "caution": "Some of these results are doubtful; see the notes after them.", "values": {"refractive_index_at_long_wavelengths": 3.0, "electronic_permittivity": 9.02, "refractive_index_at_589_nm": 3.61, "refractive_index_at_589_nm_by_polarisation": {"along b": 3.27, "at 48° from a": 3.47, "at 32° from c": 4.04}, "birefringence_at_long_wavelengths": 0.303, "birefringence_at_589_nm": 0.767, "abbe_number": null, "onset_of_direct_absorption_at_1_per_μm_eV": 1.62, "onset_above_band_gap_eV": 0.66, "onset_of_direct_absorption_at_10_per_μm_eV": 2.37, "direct_absorption_at_589_nm_per_μm": 6.0, "efficiency_of_an_ideal_solar_cell_0.5_μm_thick_by_direct_absorption_percent": 14.7}, "structure": {"cell": {"a": 6.13, "b": 5.783, "c": 7.38, "beta": 106.09}, "sites": [["Tl", "2e", 0, 0.3345, 0.25], ["Hg", "2f", 0.5, 0.9605, 0.25], ["Au", "2b", 0.5, 0.5, 0], ["S", "4g", 0.2491, 0.1921, 0.954]], "relaxed_in": "r²SCAN+rVV10", "starting_structure": "a calculated one from the Alexandria database"}, "ground_state": {"method": "r²SCAN+rVV10", "program": "dft", "energy_above_hull_meV_per_atom": 63, "magnetic_order": "none"}, "notes_on_the_results": {"notes": ["Every transition is moved up by 0.43 eV, which makes the least direct gap 1.58 eV, as in HSE06. The band gap in HSE06 is 0.97 eV, and without phonons nothing is absorbed between the two.", "The transition across r²SCAN+rVV10's least direct gap, at a point near k = (0.15, 0.5, −0.14), is weak: its Kane energy 2|p|²/m is 0.50 eV, as a mean over polarisations. The first transition at that point whose mean Kane energy is 1 eV or more lies 1.01 eV higher.", "Some polarisation reaches 1 per μm at 1.58 eV, and at 2.00 eV all of them do, a spread of 0.42 eV. The first polarisation lies along b and the last nearly perpendicular to the bc plane, 90° apart.", "Up to 9 eV, the mean ε₂, smoothed by 0.1 eV, has peaks of 9.4 at 2.7 eV and 10 at 4.1 eV.", "Light of 589 nm lies above the direct gap, so the index there is the real part of a complex one, which we haven't tested and which can change fast with the wavelength. The mean index rises by 0.6389 from 656 to 486 nm, for an Abbe number of 4.1, which doesn't count, since the crystal absorbs at or near those wavelengths.", "Sunlight (AM1.5G) offers 50.1 mA/cm² above the band gap of 0.97 eV, of which a film 500 nm thick on a mirror, with no reflection at its front, absorbs 24.2 by direct transitions. With only the radiative loss of a perfect absorber with that gap, a film's efficiency would be 14.7%. With so indirect a gap a real film also absorbs with a phonon's help, as silicon does, and could be far more efficient.", "Spin–orbit coupling, which is left out, narrows the least direct gap by 0.10 eV, and may move the onsets by as much.", "The remaining notes are on the crystal's structure and ground state.", "The crystal's relaxation moved far from the starting structure."]}, "run_times": {"this_property": ["HSE06 single point with band energies (10 atoms, 80 k-points, bands at 6 k-points): 36 s on 16 vCPUs (Intel Xeon).", "r²SCAN+rVV10 single point with independent-particle optics (10 atoms, 120 k-points, 60-point k-mesh for the optics, 111 bands, k·p interpolation between the k-points): 80 s on 4 vCPUs (Intel Xeon).", "r²SCAN+rVV10 single point with independent-particle optics (10 atoms, 120 k-points, 1 k-point for the optics, 16 empty bands): 42 s on 4 vCPUs (Intel Xeon).", "Together these used 18 vCPU-minutes."]}}